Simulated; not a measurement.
{"formula": "Sr6AmO8", "space_group": "Fm-3m", "property": "relaxed structure and formation energy", "method": {"name": "r²SCAN", "program": "dft", "known_error": "On compounds of Pa to Cm in our tests, with or without rVV10, it missed over 50 measured formation enthalpies by 0.07 to 0.08 eV per atom and 147 volumes by 2.2% on average."}, "notes": ["DFT took every step of the relaxation. No distortion of lower symmetry was looked for, except any that an order of spins or orbitals brings, so the crystal may be unstable against one.", "The values with spin–orbit coupling rest on a further run, with no atom moved and the spins started along c. All the others leave it out. With Pa to Cm we haven't tested the coupling's effect on the formation energy against measurement, and it can differ much between functionals and between programs.", "The hull is built from a list of measured and predicted phases of these elements, in the same method. Most of those were relaxed by a learned potential and then loosely by DFT, which in a few left the potential's cell as it was.", "In our tests the cohesive energies of Th to Cm missed by up to 1 eV per atom.", "The density takes Am's mass number as 243.", "A label such as O1 counts that element's sites, in the structure's order.", "Our list of phases has no other structure of this formula, so none was compared.", "Nearly all the compounds of Am from which the hull is built are copies of like elements' compounds, so a missing competing phase is likelier than usual.", "A partly filled 5f shell has several states in r²SCAN, and a calculation can end in one that is up to 0.1 eV per atom above the lowest, with another gap and another ranking of the magnetic orders. In our tests against measurement, r²SCAN bound trivalent americium too weakly, by about 0.8 eV for each Am atom, and tetravalent by 0.4. So it can make americium divalent where it really isn't.", "The moments on americium are the spins alone, without the orbital moment, which opposes the spin and is usually as large or larger. The real moments on americium, and their order, may be quite different, or they may vanish.", "Americium has no stable isotope, so this crystal is radioactive.", "r²SCAN can choose the wrong magnetic order, or give one to a crystal that really has none."], "values": {"formation_energy_eV_per_atom": -2.987, "energy_above_hull_meV_per_atom": 39, "cohesive_energy_eV_per_atom": 5.37, "band_gap_eV": 0.86, "gap_is_direct": false, "least_direct_gap_eV": 1.0, "density_g_per_cm3": 5.52, "volume_Å3_per_atom": 17.98, "magnetic_order": "ferromagnetic", "kind_of_order_is_decided_in_this_method": true, "net_moment_μB_per_formula_unit": 5.0, "formation_energy_with_spin_orbit_eV_per_atom": -3.014, "band_gap_with_spin_orbit_eV": 0.79, "dimensions_of_bonding": 3, "is_polar": false, "nearest_neighbours_Å": {"Am–O": 2.24, "Sr–O": 2.56}, "neighbours": {"Sr": "6 O (2 at 2.56 and 4 at 2.58 Å) [SrO₆ octahedron, angles 76 to 104°]", "Am": "6 O at 2.24 Å [AmO₆ octahedron]", "O1": "6 Sr at 2.56 Å", "O2": "1 Am at 2.24 Å and 4 Sr at 2.58 Å"}, "shortest_distances_of_other_pairs_Å": {"Sr–Sr": 3.63, "Sr–Am": 3.63}, "lowest_mixture_of_other_formulas": [{"formula": "SrO", "space_group": "Fm-3m", "share_of_atoms": 0.533, "formation_energy_eV_per_atom": -2.976, "structure_is_from": "the Materials Project"}, {"formula": "Sr2AmO4", "space_group": "Pbam", "share_of_atoms": 0.467, "formation_energy_eV_per_atom": -3.084, "structure_is_by_analogy": true}], "energy_above_that_mixture_meV_per_atom": 39}, "structure": {"cell": {"a": 10.257}, "sites": [["Sr", "24d", 0, 0.25, 0.25], ["Am", "4a", 0, 0, 0], ["O", "8c", 0.25, 0.25, 0.25], ["O", "24e", 0.2186, 0, 0]], "relaxed_in": "r²SCAN", "before_relaxation": {"source": "a guess, made by putting other elements into another crystal's structure, with its cell estimated from like compounds, by learned potentials and a fit to DFT's volumes", "left_out_as_compressed": true, "compared_with": "the relaxed cell, which is over 3% larger"}}, "notes_on_the_results": {"notes": ["Through its 6 O, Sr shares edges with 8 Sr and 2 Am, and corners with 6 Sr (Sr–O–Sr 166 to 180°). Through its 6 O, Am shares edges with 12 Sr.", "The formation energy is relative to fcc Sr (ferromagnetic in r²SCAN, unlike the real metal; the moments lower that metal by about 8 meV per Sr atom), distorted double hcp Am (antiferromagnetic in r²SCAN, unlike the real metal) and O₂ molecules.", "The relaxed crystal is itself among the listed phases, one built by analogy with a form of Sr₆CeO₈.", "A distortion to a lower symmetry strains the crystal by up to 0.7% and shifts atoms by up to 0.05 Å, which is averaged out in the structure that is given. Before that averaging, Am has 6 O (4 at 2.21 and 2 at 2.31 Å).", "The band gap is indirect, from Γ to a point near k = (0.56, 0.56, 0). Both edges of the gap belong to the majority spin. The least direct gap within one spin lies at X. r²SCAN puts the filled 5f levels of americium too high and the empty ones too low, so the real gap may be much wider than r²SCAN's, as it was by 1.5 to 2 eV in our tests of three dioxides. Here k is in the reciprocal axes of the conventional cell."]}, "run_times": {"relaxation_and_ground_state": ["r²SCAN single point, 11 runs (spin-polarised): from 11 s (15 atoms, 4×4×4 k-mesh, light settings) to 63 s (15 atoms, 5×5×5 k-mesh) on 4 vCPUs, summing to 4.3 min.", "r²SCAN single point, 6 runs (spin-polarised): from 10 s (30 atoms, 32 k-points, light settings) to 55 s (30 atoms, 196 k-points) on 16 vCPUs, summing to 2.5 min.", "r²SCAN relaxation, 3 runs (spin-polarised): from 35 s (15 atoms, 75 k-points, 7 steps) to 1.7 min (30 atoms, 108 k-points, 4 steps) on 16 vCPUs, summing to 3.0 min.", "r²SCAN single point with band energies, 3 runs (15 atoms, 5×5×5 k-mesh, spin-polarised): from 16 s (bands at 15 k-points) to 26 s (bands at 63 k-points) on 16 vCPUs (Intel Xeon), summing to 61 s.", "r²SCAN single point with band energies (15 atoms, 75 k-points, bands at 13 k-points, spin-polarised): 30 s on 4 vCPUs (AMD EPYC).", "r²SCAN+SOC single point with band energies (15 atoms, 75 k-points, bands at 13 k-points): 56 s on 16 vCPUs (AMD EPYC).", "Together these used 2.3 vCPU-hours."]}}